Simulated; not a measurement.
{"formula": "NdCu4Au", "space_group": "F-43m", "property": "Bader charges", "method": {"name": "r²SCAN, with Bader's analysis of the density", "program": "our DFT code", "known_error": "In our tests on ten compounds of lanthanides with 4f in the core, our DFT code's charge on the lanthanide was 0.03 to 0.08 e higher than VASP's, and no other element's differed by more."}, "notes": ["A Bader charge is not an oxidation state: in a salt it's usually smaller, and in an alloy it also counts how the atoms share the space.", "Our own script averages the atoms' charges, and gives any maximum of the density on a bond between two like atoms of a non-metal or metalloid to those atoms.", "Electrons between the atoms, as in an electride, count as an atom's unless the density has a maximum there.", "The values leave out spin–orbit coupling.", "The remaining notes are on the crystal's structure and ground state.", "Nd is calculated as trivalent, with its 4f electrons held in the core, so their moment and levels are left out. Its PAW file is pslibrary's, regenerated with an added f projector that was set by agreement with VASP.", "The ground state's values with spin–orbit coupling are our DFT code's without it, plus the changes that VASP finds in r²SCAN, since our DFT code can't add it with our PAW files that hold 4f electrons in the core."], "values": {"mean_charges_e": {"Nd": 1.51, "Cu": -0.17, "Au": -0.82}, "mean_basin_volumes_Å3": {"Nd": 17.2, "Cu": 13.2, "Au": 21.9}}, "structure": {"cell": {"a": 7.168}, "sites": [["Nd", "4a", 0, 0, 0], ["Cu", "16e", 0.6234, 0.6234, 0.6234], ["Au", "4c", 0.25, 0.25, 0.25]], "relaxed_in": "r²SCAN", "starting_structure": "a calculated one from the Open Quantum Materials Database"}, "ground_state": {"method": "r²SCAN", "program": "our DFT code", "energy_above_hull_meV_per_atom": 3, "magnetic_order_without_4f_moments": "none"}, "run_times": {"this_property": ["Our DFT code, r²SCAN single point with Bader charges (6 atoms, 1,024 k-points): 19 s on 4 vCPUs (AMD EPYC)."]}}